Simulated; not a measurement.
{"material": "amorphous SiO₂/largely crystalline HfO₂ with an oxide layer of 50% Gd and 50% Y", "family": "dipole layers between amorphous silica and largely crystalline hafnia", "design": {"dopant": "Y", "codopant": "Gd", "share": 50}, "added_cations_1e14_per_cm2": {"Gd": 3.63, "Y": 3.63}, "method": "Learned potentials made this structure. NEP89 quenched the two films, and PET-MAD relaxed them, and then, with every mass set to 25 u, melted the middle of the stack at 5000 K, held it at 3200 K for 4.5 ps, cooled it to 1400 K in 9 ps and then to 100 K, and relaxed it. r²SCAN in VASP at 420 eV (PAW, Γ point, dipole correction) then relaxed it for up to 12 steps, towards 0.12 eV/Å. Atoms tagged 0 stayed where the potentials put them, and those tagged 2 moved as one body. A threshold shift is the vacuum step of a blank, which is the same stack with a layer of HfO₂, less this stack's. The learned potential is poor for open 4f shells, so it melted Y in place of Gd, and only the DFT relaxation tells the two apart. There Gd is trivalent, with its 4f electrons held in the core, so their levels are left out of the gap. Our DFT code has no PAW file of Eu, Gd or Yb with 4f in the core, so VASP calculated these cells. The undoped ones are our DFT code's.", "check_against_measurements": "This method missed its check: for six elements, differences between mean shifts were 0.32 V off, where 0.25 was allowed and predicting no change gives 0.44. That supports a large change's direction, and not its size. The other quantities are unchecked. Measured with Gd alone, in other stacks: about −0.35 V from a cap of unknown dose, though +0.11 V without the gate's silicon overlayer (Caraveo-Frescas et al., Applied Physics Letters, 2012). Measured with Y alone, in other stacks: −0.14 V for 0.1 nm of its oxide, and −0.22 V for 0.7 nm (Zheng et al., IEEE Transactions on Electron Devices, 2022).", "limits": "There is no silicon channel, gate metal or fixed charge, and the layer was put at the interface by hand. The potentials have no explicit long-range electrostatics. PET-MAD's energies favour large dipoles more than r²SCAN's do, so it probably exaggerates differences between layers. The slab's free faces can set its gap. The melt's height is fixed by an assumed volume for each oxide, which the added thickness mostly repeats.", "note": "This is one small glass. Its step scatters from glass to glass by 0.6 to 1.2 V, depending on the layer, so only the mean of many is a prediction. A state's shares are of its weight inside VASP's PAW spheres, and another division would give other shares.", "zero_of_the_shifts": "The blank only adds HfO₂ to HfO₂, which should shift nothing, yet its vacuum step lies 0.26 ± 0.05 V from that of the stack with no layer, for an unknown cause. So the zero of these shifts is unsure by about that much, and those from the blank were mostly more negative than the measured ones.", "threshold_shift_of_all_cells_V": {"mean": -0.5, "standard_error": 0.072, "cells": 128, "mean_from_the_stack_with_no_layer": -0.236}, "r2SCAN": {"vacuum_step_hafnia_less_silica_eV": -0.878, "slab_gap_eV": 4.386, "highest_filled_state_shares": {"O": 0.95, "Si": 0.0, "Hf": 0.05, "Gd": 0.0, "Y": 0.0}, "lowest_empty_state_shares": {"O": 0.19, "Si": 0.01, "Hf": 0.36, "Gd": 0.11, "Y": 0.33}, "threshold_shift_V": 0.104, "largest_force_left_eV_per_angstrom": 0.617, "dopants": {"Gd": {"effective_coordination_number": 5.9, "oxygen_bond_angstrom": 2.315, "share_of_its_oxygens_on_Si": 0.33, "share_of_its_oxygens_on_Hf": 0.71}, "Y": {"effective_coordination_number": 5.29, "oxygen_bond_angstrom": 2.255, "share_of_its_oxygens_on_Si": 0.44, "share_of_its_oxygens_on_Hf": 0.61}}, "Si_O_Si_bridges": 42, "oxygens_on_one_Si": 12, "O_O_bonds": 0}, "structure_from_the_learned_potentials": {"cell_angstrom": [10.5, 10.5, 29.0], "elements": "O O O O O O Si O O O O Si O Si O O O O O O Si Si O O O Si O O Si Si O O Si O O O Si Si O O O Si O Si O Si O O O O O Si Si Si O O Si Si O Si O Si O Si O O O Si O O O Si O O O Hf O O O Hf Hf Hf O O O Hf Hf O O O O O O O O O O O Hf O O Hf O Hf O Hf O O Hf Hf O O Hf O O Hf Hf Hf O O O O O Hf Hf Hf O O O O O O Hf O O O Hf Hf O O Hf Hf O O O O O O O Gd Y Gd O Y Gd O O Y O Y O O Gd O", "tags": "10001101011011010100010001101011110100110100101110011000110110110010001012112222121121221212222111111221211221212112211222212111121221121112221211111111111111111111", "positions_angstrom": [[0.157, 4.652, 12.558], [0.661, 9.747, 8.109], [6.392, 0.08, 5.845], [7.056, 6.276, 7.734], [9.568, 1.343, 11.647], [6.629, 4.257, 9.538], [3.548, 4.322, 8.356], [5.898, 4.136, 17.928], [1.014, 5.761, 5.486], [3.57, 8.752, 12.758], [5.938, 7.849, 13.607], [2.032, 4.522, 5.785], [4.716, 6.541, 11.72], [6.723, 9.187, 9.906], [0.21, 8.219, 5.991], [8.726, 1.984, 9.335], [8.786, 9.761, 6.834], [3.715, 5.362, 9.57], [6.623, 9.384, 8.259], [3.448, 2.837, 9.004], [7.683, 5.137, 8.665], [4.943, 8.081, 12.29], [4.848, 4.446, 7.387], [6.923, 8.059, 5.909], [3.56, 4.6, 5.134], [0.737, 6.909, 9.351], [4.944, 3.895, 11.436], [0.083, 6.417, 7.898], [1.75, 9.758, 9.298], [8.781, 2.547, 7.859], [7.457, 7.769, 10.017], [2.647, 4.846, 11.954], [5.915, 3.863, 16.253], [1.292, 9.236, 15.263], [0.452, 0.403, 5.731], [1.112, 2.854, 10.887], [10.4, 6.648, 6.288], [6.131, 1.59, 6.412], [1.023, 5.501, 10.105], [8.606, 7.13, 12.253], [1.228, 3.154, 5.336], [1.179, 4.439, 11.356], [7.602, 1.926, 6.971], [0.953, 1.858, 6.298], [1.938, 8.095, 9.44], [5.069, 4.354, 5.78], [10.118, 7.729, 10.227], [5.497, 8.988, 10.974], [7.01, 2.223, 11.264], [2.431, 1.623, 6.907], [10.278, 2.245, 7.352], [0.7, 1.409, 11.554], [8.244, 1.337, 10.723], [3.51, 1.493, 8.099], [5.62, 2.829, 5.46], [5.017, 1.381, 7.565], [8.718, 7.032, 10.616], [6.529, 3.769, 11.11], [8.871, 6.285, 5.801], [4.019, 5.195, 11.172], [1.175, 10.497, 10.661], [7.275, 6.494, 6.143], [8.702, 5.627, 9.847], [9.47, 7.935, 13.409], [2.263, 4.556, 7.397], [8.531, 4.134, 7.727], [7.694, 10.346, 10.474], [10.399, 9.663, 6.664], [6.222, 5.468, 5.388], [3.064, 0.186, 8.908], [0.447, 7.25, 13.453], [7.186, 9.444, 6.724], [7.564, 6.872, 20.19], [4.077, 10.336, 23.854], [2.468, 1.556, 18.169], [9.382, 8.207, 19.674], [9.313, 2.69, 21.853], [7.573, 7.896, 23.809], [7.579, 10.339, 23.857], [5.824, 3.937, 23.437], [5.86, 2.89, 19.731], [7.575, 1.279, 22.332], [2.191, 4.188, 17.909], [7.529, 1.532, 20.2], [4.074, 2.643, 23.804], [0.264, 5.356, 14.431], [4.079, 6.523, 22.331], [9.326, 0.159, 22.043], [9.057, 1.564, 18.171], [4.073, 5.086, 23.862], [9.49, 4.186, 17.936], [2.319, 2.683, 21.851], [0.579, 5.083, 23.866], [9.321, 7.937, 21.851], [5.828, 0.16, 22.04], [4.082, 4.018, 19.805], [7.587, 4.039, 19.9], [0.95, 6.297, 16.212], [2.327, 3.0, 19.721], [5.502, 9.447, 17.971], [0.574, 4.1, 19.918], [5.828, 9.188, 23.429], [5.822, 2.687, 21.849], [0.578, 5.546, 18.414], [7.574, 5.088, 23.866], [9.261, 2.897, 19.735], [3.934, 7.504, 16.107], [0.569, 2.641, 23.807], [9.323, 3.938, 23.441], [5.823, 8.121, 19.698], [5.827, 5.408, 22.047], [4.036, 9.341, 20.076], [7.576, 6.526, 22.337], [4.148, 6.815, 20.12], [2.338, 9.5, 17.997], [2.33, 9.185, 23.429], [0.58, 6.52, 22.334], [0.557, 0.364, 18.352], [4.393, 3.398, 15.937], [2.335, 7.932, 21.845], [7.568, 2.645, 23.809], [4.083, 7.894, 23.802], [9.327, 5.411, 22.054], [2.292, 8.212, 19.828], [4.076, 1.274, 22.329], [2.111, 7.933, 16.466], [5.966, 6.948, 18.035], [7.592, 9.316, 19.573], [0.547, 1.561, 20.046], [0.584, 7.891, 23.801], [7.155, 2.887, 15.95], [2.327, 5.405, 22.044], [9.327, 9.19, 23.434], [0.82, 3.645, 15.269], [9.461, 6.826, 18.23], [0.577, 10.332, 23.86], [7.41, 0.242, 18.171], [4.057, 0.225, 18.662], [4.046, 1.53, 20.226], [2.324, 0.157, 22.04], [0.575, 1.273, 22.334], [2.325, 3.937, 23.437], [0.59, 6.793, 20.192], [5.828, 7.936, 21.845], [8.974, 4.876, 14.916], [7.479, 10.001, 16.311], [7.308, 4.67, 12.154], [9.743, 9.508, 13.327], [2.237, 6.884, 18.306], [4.104, 5.572, 18.212], [9.581, 9.776, 15.598], [7.272, 5.877, 13.818], [0.325, 1.129, 16.408], [5.98, 8.129, 16.0], [7.664, 5.57, 18.36], [6.212, 5.415, 15.727], [1.387, 1.074, 12.958], [1.589, 9.403, 13.061], [8.606, 7.684, 14.777], [2.376, 2.668, 16.208], [5.723, 1.442, 18.267], [9.664, 9.477, 17.868], [9.322, 2.952, 16.145], [0.606, 9.364, 19.931]]}, "structure_after_r2SCAN": {"cell_angstrom": [10.5, 10.5, 29.0], "elements": "O O O O O O Si O O O O Si O Si O O O O O O Si Si O O O Si O O Si Si O O Si O O O Si Si O O O Si O Si O Si O O O O O Si Si Si O O Si Si O Si O Si O Si O O O Si O O O Si O O O Hf O O O Hf Hf Hf O O O Hf Hf O O O O O O O O O O O Hf O O Hf O Hf O Hf O O Hf Hf O O Hf O O Hf Hf Hf O O O O O Hf Hf Hf O O O O O O Hf O O O Hf Hf O O Hf Hf O O O O O O O Gd Y Gd O Y Gd O O Y O Y O O Gd O", "tags": "10001101011011010100010001101011110100110100101110011000110110110010001012112222121121221212222111111221211221212112211222212111121221121112221211111111111111111111", "positions_angstrom": [[0.081, 4.827, 12.4], [0.661, 9.747, 8.109], [6.392, 0.08, 5.845], [7.056, 6.276, 7.734], [9.555, 1.393, 11.624], [6.621, 4.256, 9.53], [3.548, 4.322, 8.356], [6.213, 4.141, 17.371], [1.014, 5.761, 5.486], [3.429, 8.638, 12.442], [5.919, 8.078, 13.388], [2.032, 4.522, 5.785], [4.788, 6.477, 11.758], [6.758, 9.167, 9.861], [0.21, 8.219, 5.991], [8.714, 1.95, 9.32], [8.786, 9.761, 6.834], [3.754, 5.364, 9.571], [6.623, 9.384, 8.259], [3.448, 2.837, 9.004], [7.683, 5.137, 8.665], [4.893, 8.098, 12.125], [4.848, 4.446, 7.387], [6.923, 8.059, 5.909], [3.56, 4.6, 5.134], [0.767, 6.884, 9.338], [4.943, 3.863, 11.439], [0.083, 6.417, 7.898], [1.76, 9.758, 9.269], [8.781, 2.547, 7.859], [7.564, 7.793, 9.905], [2.642, 4.857, 11.941], [5.928, 3.501, 15.807], [1.49, 9.301, 14.858], [0.452, 0.403, 5.731], [1.126, 2.871, 10.901], [10.4, 6.648, 6.288], [6.131, 1.59, 6.412], [1.112, 5.453, 9.996], [8.417, 7.145, 12.2], [1.228, 3.154, 5.336], [1.175, 4.47, 11.307], [7.602, 1.926, 6.971], [0.953, 1.858, 6.298], [1.942, 8.099, 9.431], [5.069, 4.354, 5.78], [10.188, 7.638, 10.325], [5.457, 8.925, 10.797], [6.977, 2.183, 11.226], [2.431, 1.623, 6.907], [10.278, 2.245, 7.352], [0.684, 1.427, 11.529], [8.226, 1.315, 10.709], [3.51, 1.493, 8.099], [5.62, 2.829, 5.46], [5.017, 1.381, 7.565], [8.726, 6.998, 10.607], [6.524, 3.732, 11.088], [8.871, 6.285, 5.801], [4.034, 5.168, 11.171], [1.122, 10.519, 10.597], [7.275, 6.494, 6.143], [8.72, 5.598, 9.84], [9.187, 8.05, 13.333], [2.263, 4.556, 7.397], [8.531, 4.134, 7.727], [7.7, 10.311, 10.501], [10.399, 9.663, 6.664], [6.222, 5.468, 5.388], [3.064, 0.186, 8.908], [0.177, 7.383, 13.393], [7.186, 9.444, 6.724], [7.921, 7.019, 19.636], [4.442, 10.557, 23.333], [2.715, 1.687, 17.778], [9.74, 8.331, 19.191], [9.678, 2.911, 21.332], [7.938, 8.117, 23.288], [7.944, 10.56, 23.336], [6.189, 4.158, 22.916], [6.201, 3.132, 19.238], [7.941, 1.5, 21.81], [2.54, 4.331, 17.367], [7.913, 1.734, 19.724], [4.44, 2.864, 23.283], [0.194, 5.515, 14.289], [4.444, 6.745, 21.81], [9.691, 0.381, 21.522], [9.442, 1.735, 17.771], [4.439, 5.308, 23.341], [9.911, 4.294, 17.461], [2.684, 2.904, 21.33], [0.944, 5.304, 23.345], [9.686, 8.158, 21.33], [6.193, 0.382, 21.518], [4.444, 4.257, 19.237], [7.945, 4.226, 19.31], [1.31, 6.406, 15.77], [2.734, 3.226, 19.208], [5.906, 9.677, 17.577], [0.975, 4.286, 19.444], [6.194, 9.41, 22.908], [6.187, 2.908, 21.327], [0.97, 5.687, 17.936], [7.939, 5.309, 23.345], [9.647, 3.129, 19.257], [4.299, 7.766, 15.734], [0.934, 2.862, 23.286], [9.688, 4.159, 22.92], [6.206, 8.257, 19.165], [6.193, 5.629, 21.526], [4.38, 9.567, 19.568], [7.941, 6.748, 21.815], [4.54, 7.034, 19.542], [2.683, 9.654, 17.506], [2.695, 9.407, 22.908], [0.945, 6.742, 21.813], [0.914, 0.507, 18.03], [4.599, 2.564, 15.711], [2.7, 8.154, 21.323], [7.934, 2.866, 23.288], [4.448, 8.115, 23.281], [9.692, 5.632, 21.533], [2.697, 8.379, 19.318], [4.441, 1.496, 21.808], [2.46, 8.092, 16.038], [6.406, 7.168, 17.382], [7.95, 9.465, 19.208], [0.872, 1.752, 19.628], [0.95, 8.113, 23.28], [7.29, 2.826, 15.34], [2.693, 5.626, 21.523], [9.692, 9.411, 22.913], [0.82, 3.735, 14.872], [9.878, 6.977, 17.726], [0.942, 10.554, 23.339], [7.795, 0.45, 17.9], [4.406, 0.46, 18.185], [4.38, 1.77, 19.726], [2.689, 0.378, 21.519], [0.94, 1.494, 21.813], [2.69, 4.158, 22.916], [0.959, 6.972, 19.699], [6.194, 8.157, 21.323], [8.896, 5.203, 14.984], [7.847, 10.444, 15.949], [7.344, 4.612, 12.116], [9.554, 9.594, 13.136], [2.589, 7.027, 17.821], [4.53, 5.78, 17.442], [9.892, 9.991, 15.335], [6.958, 5.872, 13.719], [0.674, 1.21, 16.031], [6.361, 8.715, 15.558], [8.064, 5.713, 17.668], [5.565, 4.986, 15.163], [1.351, 1.005, 12.913], [1.444, 9.274, 12.69], [8.309, 7.877, 14.698], [2.434, 2.636, 15.709], [6.114, 1.606, 17.909], [9.936, 9.663, 17.536], [9.415, 2.923, 15.733], [0.997, 9.52, 19.471]]}, "run_times": ["melt and quench of 2 cells with the learned potential PET-MAD, 64 runs (164 atoms): 1,919 to 4,267 s each on 4 vCPUs (AMD EPYC, Intel Xeon).", "r²SCAN relaxation in VASP, 128 runs (164 atoms): 941 to 3,904 s each on 16 vCPUs (AMD EPYC, Intel Xeon).", "HSE06 single point in VASP, 4 runs (164 atoms): 1,253 to 2,311 s each on 16 vCPUs (AMD EPYC, Intel Xeon)."]}